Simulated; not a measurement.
{"title": "Later ligand exchange, on amorphous SiO₂ with 4.1 OH per nm²: first Y(MeCp)₃ binds at O–H and loses MeCp as MeCpH; and in this step the grafted group loses MeCp as MeCpH to another O–H", "sort": "later ligand exchange", "process": "Steps of this sort occur in a precursor's half-cycle of atomic layer deposition. These molecules and this surface are one of many combinations that were calculated for comparison, and need not be a working process.", "equation": "O–H* + O–Y(MeCp)₂* → (O)₂Y(MeCp)* + MeCpH", "notation": "A star marks what is bound to the surface. The atoms before a grafted atom count the surface's hydrogens that its ligands have taken, and it may be bonded to more. MeCp is methylcyclopentadienyl.", "surface": "amorphous SiO₂ with 4.1 OH per nm², carrying the product of O–H* + Y(MeCp)₃ → O–Y(MeCp)₂* + MeCpH. Its Y atom is bonded to one O and one OH of the face's own", "molecules": ["Y(MeCp)₃, tris(methylcyclopentadienyl)yttrium", "MeCpH, 1-methylcyclopentadiene"], "series": [{"series": "on several surfaces: first Y(MeCp)₃ binds at X–H and loses MeCp as MeCpH; and in this step the grafted group loses MeCp as MeCpH to another X–H", "what_changes": "the surface", "here": "amorphous SiO₂ with 4.1 OH per nm²"}, {"series": "on amorphous SiO₂ with 4.1 OH per nm²: first YL₃ binds at O–H and loses L as HL; and in this step the grafted group loses L as HL to another O–H", "what_changes": "the ligand L", "here": "MeCp"}], "method": {"slab": "The slab was cut from a glass that the learned potential PET-MAD-S 1.6 quenched from the melt, and that r²SCAN+rVV10 relaxed to zero stress. Its lower part is held, and the cut bonds there are capped with H or OH. That potential chose which silanols to condense, and annealed the top, and r²SCAN+rVV10 then chose among several forms. This is one patch of 1.5 nm² of one glass, whose sites differ from each other and from other patches'. It has strained small rings, and hollows about 5 Å deep. The first exchange was kept to silanols with another Si's within 3.2 Å, so that a second is in reach. For this record DFT relaxed all but the 34 held atoms of the slab's 127 (YSi₂₉C₁₂H₂₅O₆₀), in a periodic cell of 12.05 by 12.04 Å at 91° (1.45 nm²) that is 27.5 Å high. Any DFT that went into making the slab beforehand, as for its lattice constants, was done in our DFT code, another plane-wave PAW code.", "dft": "Plane-wave PAW DFT in VASP 6.6.1, with a cutoff of 500 eV, the Γ point alone, Gaussian smearing of 0.01 eV and a dipole correction. Each gas is one molecule in a box, at the same cutoff. The PAW datasets are VASP's C_GW_new, H_GW, O_GW_new, Si and Y_sv, whose projectors are applied in real space on slabs. Structures were converged on r²SCAN+rVV10's own forces, to 0.03 eV/Å unless a doubt says otherwise, by our optimiser, in which a learned potential only chooses the next point. Each energy is then a single point from a fresh start, with its total moment held at a whole number. Where a closed shell on a slab had orbitals that polarise easily, or a narrow gap, a start with opposed moments was tried too, and a triplet if that won, if the gap was narrow or, in r²SCAN+rVV10, if one atom had filled and empty levels close together. A molecule with a small gap was tried at other total moments. Other methods began from r²SCAN+rVV10's moments, and on a slab kept an open shell's total. The lowest state is given, and that search can miss a lower one. The values in HSE06-D3(BJ), rev-vdW-DF2 and RPBE are such single points on r²SCAN+rVV10's structures, and not those methods' own minima or saddles. RPBE has no dispersion term, so can put a state that dispersion binds, as it does a large adsorbed molecule, far too high. Short launches in RPBE start each run, seed its spins, and print the charges of r²SCAN+rVV10's orbitals, which they then hold still. Their energies and forces, of which VASP can warn, aren't used.", "search": "Paths were searched with the potential PET-MAD (PET-MAD-S 1.6, learned from r²SCAN without spin), with D3(BJ) added. From 9 choices of reacting atoms it relaxed 212 poses with the bonds half made, tried to climb from 32 of them to saddles, and drove the bonds from 20 other starts, and found 52 paths, repeats included. The choices were of these sorts: at an OH bonded to one Si and one Y, with that group's own hydrogen; at an OH bonded to one Si, with that group's own hydrogen; at an OH bonded to one Si and one Y, with the proton of a neighbour, an OH bonded to one Si. A second learned potential made 182 further searches for saddles. 9 of the lowest paths were then tried in DFT. The record gives one that runs downhill from the gas if there is one, and otherwise the lowest, preferring those without side reactions. Each saddle has a negative curvature in DFT, and was followed down on both sides. A lower path, or another reaction altogether, may exist.", "clusters": "A value “on a cluster” is the slab's in HSE06-D3(BJ), plus the named method's less HSE06-D3(BJ)'s on C11H17O3SiY, which is cut from each structure around the reacting atoms, with H on its 4 cut bonds. A gas is its own cluster. Those runs are PySCF's, all-electron and scalar-relativistic (X2C), with density fitting and no counterpoise correction. The functionals are in x2c-TZVPPall with added diffuse functions, and the VV10 and rVV10 terms are evaluated on densities that were converged without them. Whatever the cluster leaves out, such as most of a molecule's binding by dispersion, stays the hybrid's. As a test of the cut, the change from r²SCAN+rVV10 to HSE06-D3(BJ) in the barrier differs by 0.01 eV between cluster and slab, or 2% of that value. In six other cases, ωB97M-V's values on a cluster lay a mean 0.07 eV (6%) from its values on the whole slab in our DFT code, mostly binding more, and 0.19 eV (25%) for one adsorption.", "zero_point_terms": "They are harmonic, from the vibrations of 19 atoms at and around the reacting bonds, with all the others held. Each is for r²SCAN+rVV10's own states, and needn't suit a method whose value is between others. DFT's are from central differences of 0.03 Å, which soften the turning of an X–H, so that a free H₂'s or HF's reads up to about 200i cm⁻¹. "}, "known_errors": ["This sort of step missed our check against measurements. Against 4 measured apparent activation energies, of silanes with silica's OH and of water with Al–CH₃, with zero-point terms added, r²SCAN+rVV10 was off by 0.27 eV on average (31% of their mean size), and too low in 2. On the same structures the error was 0.26 eV (30%) in HSE06-D3(BJ), 0.28 eV (33%) in rev-vdW-DF2, 0.48 eV (56%) in RPBE. Of 5 differences over 0.3 eV between those cases, r²SCAN+rVV10 had the right sign in 3, and was off by 0.45 eV (55%) on average. One reference was measured in supercritical CO₂, and one is our slope through two measured rates. No barrier of a metal precursor, or on a nitride, was checked. As a rough test of energies, one molecule's ligand exchanges in r²SCAN+rVV10 released this share of a whole cycle's measured heat, which includes the film's condensation: 72% for Al₂O₃. These checks, and any counts of repeated searches, are from calculations in our DFT code, another code. On our DFT code's structures for 81 cases, VASP's barriers and energies differed from that code's by a mean 0.016 eV in r²SCAN+rVV10 (1.4% of their mean size), by 0.009 eV or less in HSE06-D3(BJ) and RPBE (under 1%), and by 0.031 eV in rev-vdW-DF2 (3%). In the 38 quickest of 64 cases that were repeated whole, r²SCAN+rVV10's values differed by a median 0.013 eV (1%). But three of those searches ended with another path or site, and had values up to fourfold, or 1.5 eV, apart.", "In 97 random steps of this kind, searched with one potential, a second search with twice the tries found a path more than 0.1 eV lower, or one with no barrier, in 16, where barriers averaged 0.9 eV. Three slower ones hadn't ended, and neither search can find a mechanism that wasn't among its routes.", "In our DFT code, a finer k-mesh moved barriers and reaction energies by under 0.01 eV on average (under 1%), and by 0.17 eV at most.", "Energies are electronic ones, extrapolated to no smearing, with no zero-point, thermal or entropy terms and no spin–orbit coupling. They hold for this slab and coverage, and the slab's size wasn't varied for this case."], "doubts": ["Some of these results are doubtful; see the notes after them."], "reacting_bonds": {"site_and_mechanism": "at an OH bonded to one Si and one Y, with the proton of a neighbour, an OH bonded to one Si", "bonds_to_form": ["H95–C115"], "bonds_to_break": ["O94–H95"], "pairs_that_the_search_drew_together": ["H97–O94"], "bonds_free_to_break_or_stay": ["Y101–C115", "Y101–C116", "Y101–C118", "Y101–C119", "Y101–C120", "O96–H97"]}, "outcome": "One saddle was found on the path. The path's largest rise is from the path's start to the products apart.", "values": [{"quantity": "barrier", "definition": "The energy of the saddle less that of the path's start. In HSE06-D3(BJ), RPBE and ωB97M-V on a cluster, another of the path's saddles or minima gives a larger value, which is the one given.", "eV": {"r²SCAN+rVV10": 0.72, "HSE06-D3(BJ)": 0.83, "rev-vdW-DF2": 0.66, "RPBE": 0.83, "ωB97M-V on a cluster": 0.95}, "agreement": "The slab's 3 methods with dispersion span 0.17 eV, or 24% of r²SCAN+rVV10's value.", "zero_point_term_to_add_eV": {"r²SCAN+rVV10": -0.1}}, {"quantity": "reverse barrier", "definition": "The energy of the saddle less that of the path's end.", "eV": {"r²SCAN+rVV10": 0.67, "HSE06-D3(BJ)": 0.71, "rev-vdW-DF2": 0.67, "RPBE": 0.62, "ωB97M-V on a cluster": 0.88}, "agreement": "The slab's 3 methods with dispersion span 0.04 eV, or 6% of r²SCAN+rVV10's value.", "zero_point_term_to_add_eV": {"r²SCAN+rVV10": -0.11}}, {"quantity": "largest rise", "definition": "Each method's own largest rise from one state to a later one, between the reactants and the products, among the states that it calculated. In r²SCAN+rVV10 it's from the path's start to the products apart.", "eV": {"r²SCAN+rVV10": 1.94, "HSE06-D3(BJ)": 1.96, "rev-vdW-DF2": 1.81, "RPBE": 0.83, "ωB97M-V on a cluster": 1.99}, "agreement": "The slab's 3 methods with dispersion span 0.15 eV, or 8% of r²SCAN+rVV10's value.", "zero_point_term_to_add_eV": {"r²SCAN+rVV10": -0.03}}, {"quantity": "reaction energy", "definition": "The energy of the products apart less that of the surface before the step. It's negative where the step releases energy. The surface after was relaxed from this path's end, and may not be in its lowest form.", "eV": {"r²SCAN+rVV10": 1.89, "HSE06-D3(BJ)": 1.96, "rev-vdW-DF2": 1.79, "RPBE": 0.57, "ωB97M-V on a cluster": 1.99}, "agreement": "The slab's 3 methods with dispersion agree on the sign, and span 0.17 eV, or 9% of r²SCAN+rVV10's value. RPBE, without dispersion, has the same sign as r²SCAN+rVV10.", "zero_point_term_to_add_eV": {"r²SCAN+rVV10": -0.04}}, {"quantity": "reaction energy to the lowest product found", "definition": "The same equation's energy, to the lowest product of a separate search over sites and conformers, which a learned potential proposed and DFT relaxed. No path to that product was calculated. This case's series take this value. Its route or site, before it relaxed: at an OH bonded to one Si and one Y, with the proton of a neighbour, an OH bonded to one Si. In it O94 is bonded to H97 and Si72; O96 is bonded to Si72 and Y101; H97 is bonded to O94.", "eV": {"r²SCAN+rVV10": 1.24, "HSE06-D3(BJ)": 1.42, "rev-vdW-DF2": 1.24, "RPBE": 0.57}, "agreement": "The slab's 3 methods with dispersion agree on the sign, and span 0.18 eV, or 15% of r²SCAN+rVV10's value. RPBE, without dispersion, has the same sign as r²SCAN+rVV10."}, {"quantity": "reaction energy before anything leaves", "definition": "The energy of the path's end less that of the surface before the step.", "eV": {"r²SCAN+rVV10": 0.01, "HSE06-D3(BJ)": 0.12, "rev-vdW-DF2": -0.02, "RPBE": 0.21, "ωB97M-V on a cluster": 0.07}, "agreement": "The slab's 3 methods with dispersion lie on both sides of zero, and span 0.14 eV.", "zero_point_term_to_add_eV": {"r²SCAN+rVV10": 0.0}}, {"quantity": "desorption energy of what leaves", "definition": "The energy of the products apart less that of the path's end. It includes the surface's relaxation afterwards, and no barrier to it was searched for.", "eV": {"r²SCAN+rVV10": 1.89, "HSE06-D3(BJ)": 1.84, "rev-vdW-DF2": 1.81, "RPBE": 0.36, "ωB97M-V on a cluster": 1.92}, "agreement": "The slab's 3 methods with dispersion agree on the sign, and span 0.08 eV, or 4% of r²SCAN+rVV10's value. RPBE, without dispersion, has the same sign as r²SCAN+rVV10.", "zero_point_term_to_add_eV": {"r²SCAN+rVV10": -0.04}}], "rate_constants": {"about": "log₁₀ of rates in s⁻¹ over one saddle at one site, by harmonic transition-state theory. Each takes its method's energies, and r²SCAN+rVV10's quantum vibrations of the atoms that the zero-point terms cover, with those under 50 cm⁻¹ raised to that. The spread is that of the methods with dispersion. It isn't the whole error, since tunnelling, other paths, anharmonic motion and the other atoms' entropy are left out. None is given where a barrier is too low for the theory, or from a molecule that the method binds by under 3kT. They haven't been checked against measurements, and aren't rates of growth or etching.", "tables": [{"of": "From the path's start over the saddle. In RPBE another saddle or minimum gives a larger rise, so there the step is probably slower. The products lie above this saddle, so the whole step can be far slower.", "rates": [{"celsius": 100, "log10_per_second": {"r²SCAN+rVV10": 3.9, "HSE06-D3(BJ)": 2.7, "rev-vdW-DF2": 4.7, "RPBE": 3.0, "ωB97M-V on a cluster": 1.0}, "spread_in_decades": 3.7}, {"celsius": 200, "log10_per_second": {"r²SCAN+rVV10": 5.7, "HSE06-D3(BJ)": 4.7, "rev-vdW-DF2": 6.3, "RPBE": 4.9, "ωB97M-V on a cluster": 3.3}, "spread_in_decades": 3.0}, {"celsius": 300, "log10_per_second": {"r²SCAN+rVV10": 6.8, "HSE06-D3(BJ)": 6.0, "rev-vdW-DF2": 7.3, "RPBE": 6.2, "ωB97M-V on a cluster": 4.9}, "spread_in_decades": 2.4}, {"celsius": 400, "log10_per_second": {"r²SCAN+rVV10": 7.6, "HSE06-D3(BJ)": 7.0, "rev-vdW-DF2": 8.1, "RPBE": 7.1, "ωB97M-V on a cluster": 6.0}, "spread_in_decades": 2.1}]}, {"of": "Backwards from the path's end over the saddle. The molecule can desorb instead, so this doesn't rank gases by how readily they react.", "rates": [{"celsius": 100, "log10_per_second": {"r²SCAN+rVV10": 4.6, "HSE06-D3(BJ)": 4.0, "rev-vdW-DF2": 4.6, "RPBE": 5.2, "ωB97M-V on a cluster": 1.7}, "spread_in_decades": 2.9}, {"celsius": 200, "log10_per_second": {"r²SCAN+rVV10": 6.1, "HSE06-D3(BJ)": 5.7, "rev-vdW-DF2": 6.1, "RPBE": 6.6, "ωB97M-V on a cluster": 3.9}, "spread_in_decades": 2.2}, {"celsius": 300, "log10_per_second": {"r²SCAN+rVV10": 7.2, "HSE06-D3(BJ)": 6.8, "rev-vdW-DF2": 7.2, "RPBE": 7.6, "ωB97M-V on a cluster": 5.3}, "spread_in_decades": 1.9}, {"celsius": 400, "log10_per_second": {"r²SCAN+rVV10": 7.9, "HSE06-D3(BJ)": 7.6, "rev-vdW-DF2": 7.9, "RPBE": 8.3, "ωB97M-V on a cluster": 6.3}, "spread_in_decades": 1.6}]}]}, "notes": ["HSE06-D3(BJ)'s exact exchange is on VASP's coarser grid (PRECFOCK = Fast). "], "states": {"about": "All of these are r²SCAN+rVV10's, unless a key names another method. An atom's number is its place in the cell, and a bonded neighbour is any atom within about 1.3 times the sum of the covalent radii, which at a saddle can be a mere contact. Energies count from the surface before the step, with any arriving gas far away. An imaginary wavenumber is from DFT's curvature along a direction that the optimiser's model gave, so its size is roughly a lower limit. Stiff vibrations are the harmonic ones above 1300 cm⁻¹, of the atoms around the reacting bonds alone. A slab's gap and edges are those of the whole thin slab at its k-points, surface states and underside included, so they aren't the material's own. Where a molecule has no bound empty level, its LUMO is a state of its box. The dipole is the whole cell's, and is positive where its positive end is on top. Bader's charges are left out where their basins were doubtful, and on a slab with covalent bonds between like atoms, where their signs can mislead. Hirshfeld's are on another scale, and are usually several times smaller. ", "in_order": [{"state": "the surface before the step", "is": "a minimum", "energy_eV": 0.0, "lengths_Å": {"H95–C115": 5.8, "O94–H95": 0.97, "H97–O94": 3.44, "Y101–C115": 2.66, "Y101–C116": 2.69, "Y101–C118": 2.66, "Y101–C119": 2.63, "Y101–C120": 2.64, "O96–H97": 0.99}, "bonded_neighbours_Å": {"O94": "H95 0.97, Si72 1.59", "H95": "O94 0.97", "O96": "H97 0.99, Si72 1.63, Y101 2.38", "H97": "O96 0.99, Y101 2.47", "Y101": "O98 2.23, O96 2.38, H97 2.47, 10 C at 2.60 to 2.69", "C115": "H121 1.08, C120 1.41, C116 1.42, Y101 2.66", "C116": "C115 1.42, C118 1.42, C117 1.50, Y101 2.69", "C118": "H125 1.08, C116 1.42, C119 1.42, Y101 2.66", "C119": "H126 1.08, C120 1.41, C118 1.42, Y101 2.63", "C120": "H127 1.08, C119 1.41, C115 1.41, Y101 2.64"}, "hirshfeld_charges_e": {"O94": -0.3, "H95": 0.12, "O96": -0.27, "H97": 0.12, "C115": -0.1, "C116": -0.04, "C118": -0.1, "C119": -0.1, "C120": -0.09}, "gap_eV": {"r²SCAN+rVV10": 3.82, "HSE06-D3(BJ)": 4.5}, "band_edges_from_the_vacuum_eV": {"r²SCAN+rVV10": {"highest_filled": -5.73, "lowest_empty": -1.91}, "HSE06-D3(BJ)": {"highest_filled": -6.16, "lowest_empty": -1.66}}, "dipole_e_Å": -0.43}, {"state": "the path's start", "is": "a minimum", "energy_eV": -0.04, "lengths_Å": {"H95–C115": 2.98, "O94–H95": 0.97, "H97–O94": 2.66, "Y101–C115": 2.67, "Y101–C116": 2.68, "Y101–C118": 2.62, "Y101–C119": 2.63, "Y101–C120": 2.65, "O96–H97": 1.01}, "bonded_neighbours_Å": {"O94": "H95 0.97, Si72 1.66, Y101 2.42", "H95": "O94 0.97", "O96": "H97 1.01, Si72 1.61", "H97": "O96 1.01", "Y101": "O98 2.20, O94 2.42, 10 C at 2.60 to 2.70", "C115": "H121 1.09, C116 1.41, C120 1.42, Y101 2.67", "C116": "C115 1.41, C118 1.42, C117 1.50, Y101 2.68", "C118": "H125 1.08, C119 1.42, C116 1.42, Y101 2.62", "C119": "H126 1.08, C120 1.41, C118 1.42, Y101 2.63", "C120": "H127 1.09, C119 1.41, C115 1.42, Y101 2.65"}, "hirshfeld_charges_e": {"O94": -0.24, "H95": 0.18, "O96": -0.27, "H97": 0.1, "C115": -0.1, "C116": -0.03, "C118": -0.1, "C119": -0.09, "C120": -0.1}, "gap_eV": {"r²SCAN+rVV10": 3.9, "HSE06-D3(BJ)": 4.56}, "dipole_e_Å": -0.37, "other_bonds_since_the_reactants": "O94–Y101 formed, and O96–Y101 parted"}, {"state": "the saddle", "is": "a saddle", "energy_eV": 0.67, "lengths_Å": {"H95–C115": 1.36, "O94–H95": 1.31, "H97–O94": 2.63, "Y101–C115": 2.76, "Y101–C116": 2.76, "Y101–C118": 2.68, "Y101–C119": 2.72, "Y101–C120": 2.8, "O96–H97": 0.99}, "angles_deg": {"O94–H95–C115": 162, "Y101–C115–H95": 56}, "imaginary_wavenumber_per_cm": 1172, "bonded_neighbours_Å": {"O94": "Si72 1.61, Y101 2.24", "H95": "C115 1.36, Y101 2.30", "O96": "H97 0.99, Si72 1.64", "H97": "O96 0.99", "Y101": "O98 2.16, O94 2.24, H95 2.30, 10 C at 2.60 to 2.80", "C115": "H121 1.09, H95 1.36, C120 1.46, C116 1.46, Y101 2.76", "C116": "C118 1.39, C115 1.46, C117 1.49, Y101 2.76", "C118": "H125 1.08, C116 1.39, C119 1.44, Y101 2.68", "C119": "H126 1.08, C120 1.38, C118 1.44, Y101 2.72", "C120": "H127 1.08, C119 1.38, C115 1.46, Y101 2.80"}, "hirshfeld_charges_e": {"O94": -0.33, "H95": 0.07, "O96": -0.27, "H97": 0.1, "C115": -0.09, "C116": 0.01, "C118": -0.08, "C119": -0.07, "C120": -0.05}, "gap_eV": {"r²SCAN+rVV10": 3.64, "HSE06-D3(BJ)": 4.42}, "dipole_e_Å": -0.07, "other_bonds_since_the_reactants": "O94–Y101 formed, and O96–Y101 parted"}, {"state": "the path's end", "is": "a minimum", "energy_eV": 0.01, "lengths_Å": {"H95–C115": 1.1, "O94–H95": 2.77, "H97–O94": 2.6, "Y101–C115": 2.87, "Y101–C116": 2.87, "Y101–C118": 2.83, "Y101–C119": 2.8, "Y101–C120": 2.79, "O96–H97": 0.98}, "bonded_neighbours_Å": {"O94": "Si72 1.58, Y101 2.10", "H95": "C115 1.10", "O96": "H97 0.98, Si72 1.65", "H97": "O96 0.98", "Y101": "O94 2.10, O98 2.17, 10 C at 2.60 to 2.87", "C115": "H121 1.10, H95 1.10, C120 1.50, C116 1.51, Y101 2.87", "C116": "C118 1.36, C117 1.49, C115 1.51, Y101 2.87", "C118": "H125 1.08, C116 1.36, C119 1.46, Y101 2.83", "C119": "H126 1.08, C120 1.36, C118 1.46, Y101 2.80", "C120": "H127 1.08, C119 1.36, C115 1.50, Y101 2.79"}, "hirshfeld_charges_e": {"O94": -0.42, "H95": 0.06, "O96": -0.27, "H97": 0.1, "C115": -0.06, "C116": 0.02, "C118": -0.05, "C119": -0.04, "C120": -0.02}, "gap_eV": {"r²SCAN+rVV10": 3.05, "HSE06-D3(BJ)": 3.86}, "dipole_e_Å": -0.19, "other_bonds_since_the_reactants": "O94–Y101 formed, and O96–Y101 and H97–Y101 parted"}, {"state": "the surface after the step", "is": "a minimum", "lengths_Å": {"H97–O94": 2.64, "O96–H97": 0.98}, "stiff_vibrations_per_cm": [3477], "bonded_neighbours_Å": {"O94": "Si72 1.60, Y101 2.06", "O96": "H97 0.98, Si72 1.65", "H97": "O96 0.98", "Y101": "O94 2.06, O98 2.11, C102 2.58, C103 2.58, C107 2.61, C105 2.62, C106 2.64"}, "hirshfeld_charges_e": {"O94": -0.43, "O96": -0.27, "H97": 0.11}, "gap_eV": {"r²SCAN+rVV10": 3.93, "HSE06-D3(BJ)": 4.39}, "band_edges_from_the_vacuum_eV": {"r²SCAN+rVV10": {"highest_filled": -6.19, "lowest_empty": -2.25}, "HSE06-D3(BJ)": {"highest_filled": -6.66, "lowest_empty": -2.26}}, "dipole_e_Å": 0.08, "other_bonds_since_the_reactants": "O94–Y101 formed, and O96–Y101 parted"}, {"state": "the leaving gas", "is": "a molecule of C₆H₈", "lengths_Å": {"H95–C115": 1.1}, "bonded_neighbours_Å": {"H95": "C115 1.10", "C115": "H121 1.10, H95 1.10, C120 1.50, C116 1.50", "C116": "C118 1.35, C117 1.49, C115 1.50", "C118": "H125 1.08, C116 1.35, C119 1.46", "C119": "H126 1.08, C120 1.35, C118 1.46", "C120": "H127 1.08, C119 1.35, C115 1.50"}, "hirshfeld_charges_e": {"H95": 0.06, "C115": -0.07, "C116": 0.01, "C118": -0.07, "C119": -0.06, "C120": -0.06}, "homo_lumo_gap_eV": {"r²SCAN+rVV10": 3.96, "HSE06-D3(BJ)": 4.77}}]}, "structures": {"about": "Positions in Å of the reacting groups and the atoms that hold them, with the vacuum along +z. The slab is periodic in its plane, so two bonded atoms may be printed a cell apart. The minima and saddles are r²SCAN+rVV10's.", "the path's start": "Si72 8.53 5.89 14.57; O94 7.22 6.23 15.53; H95 6.59 6.87 15.18; O96 9.09 4.46 15.06; H97 8.41 3.86 15.51; Y101 6.14 4.67 17.03; C115 4.20 5.09 15.24; C116 3.79 3.94 15.96; C117 3.53 2.59 15.38; C118 3.55 4.35 17.30; C119 3.76 5.75 17.39; C120 4.17 6.20 16.12; H121 4.44 5.10 14.18; H122 2.46 2.46 15.21; H123 3.85 1.78 16.04; H124 4.04 2.45 14.43; H125 3.20 3.71 18.10; H126 3.64 6.36 18.27; H127 4.38 7.24 15.85", "the saddle": "Si72 8.50 5.81 14.57; O94 7.26 6.01 15.57; H95 5.98 5.89 15.31; O96 9.23 4.37 14.87; H97 8.64 3.78 15.40; Y101 6.49 4.64 17.17; C115 4.63 5.77 15.46; C116 4.17 4.41 15.69; C117 4.00 3.36 14.64; C118 3.84 4.30 17.03; C119 3.99 5.58 17.66; C120 4.43 6.48 16.72; H121 4.47 6.25 14.49; H122 2.97 3.37 14.30; H123 4.22 2.36 15.02; H124 4.64 3.55 13.78; H125 3.46 3.40 17.51; H126 3.79 5.80 18.70; H127 4.66 7.53 16.88", "the path's end": "Si72 8.51 5.82 14.62; O94 7.31 6.02 15.63; H95 5.35 4.63 14.25; O96 9.25 4.37 14.86; H97 8.67 3.81 15.42; Y101 6.20 4.73 16.86; C115 4.37 4.96 14.65; C116 3.72 4.00 15.61; C117 3.39 2.59 15.27; C118 3.37 4.70 16.73; C119 3.77 6.10 16.58; C120 4.38 6.26 15.38; H121 3.75 5.04 13.74; H122 2.44 2.56 14.72; H123 3.27 1.98 16.17; H124 4.14 2.12 14.64; H125 2.82 4.30 17.57; H126 3.58 6.87 17.32; H127 4.82 7.17 14.99"}, "notes_on_the_results": {"doubts": ["This path's product lies 0.7 eV above the lowest that was found in r²SCAN+rVV10, so the rise to it is this path's alone, and the step's may be far lower."]}, "run_times": ["search for the lowest product with the learned potential PET-MAD and D3(BJ), 2 runs (127 to 141 atoms): 518 to 891 s each on 16 vCPUs (AMD EPYC, Intel Xeon).", "first guesses at the step's saddles with the learned potential PET-MAD and D3(BJ), 2 runs (127 to 141 atoms): 825 to 1,129 s each on 16 vCPUs (AMD EPYC).", "relaxations with a learned potential, and not DFT, 2 runs (113 to 127 atoms): 20 to 95 s each on one shared H100.", "checks of the proposed structures with the learned potential PET-MAD and D3(BJ), 3 runs (127 to 141 atoms): 95 to 284 s each on 8 vCPUs (AMD EPYC, Intel Xeon).", "search for the step's paths with the learned potential PET-MAD and D3(BJ) (127 atoms): 3,647 s on 16 vCPUs (Intel Xeon).", "searches for saddles and their ends with a learned potential, and not DFT, 3 runs (127 atoms): 23 to 190 s each on one shared H100.", "single points of a molecule or a capped cluster in HSE06-D3(BJ), ωB97M-V, r²SCAN+rVV10, in a triple-zeta basis, in PySCF, 5 runs (19 to 33 atoms): 139 to 623 s each on 16 vCPUs (AMD EPYC, Intel Xeon).", "single points of a molecule or a capped cluster in HSE06-D3(BJ), ωB97M-V, r²SCAN+rVV10, in a triple-zeta basis, in PySCF (14 atoms): 49 s on 8 vCPUs (AMD EPYC)."]}